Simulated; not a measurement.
{"formula": "PtGeSeS2", "space_group": "C2/m", "property": "Seebeck coefficient against doping and temperature", "of": {"carriers": "electrons"}, "method": {"name": "Boltzmann equation at a constant relaxation time, on HSE06's bands with spin–orbit coupling, as our own script fitted them to its levels and r²SCAN's", "program": "The DFT code and BoltzTraP2 26.3.1", "known_error": "In our only tests with gaps over 1 eV in r²SCAN, on three oxides and TiCoSb, whose gaps reach 2.2 eV, it fell short of all 14 measured coefficients, typically by a third. Our checks add no k-points between the lines that a note describes, so a value can occasionally be off by several times what they show, above all where many bands cross near an edge, as in a supercell."}, "notes": ["Each mass is that of one parabolic band with as many electrons and the same conductivity or Seebeck coefficient.", "The values without an axis are for grains of all orientations side by side. In so low a symmetry the axes are the conductivity's principal ones, which are found anew at each doping and temperature.", "While one sign of carrier conducts, the coefficient depends on how the relaxation time changes with energy, and not on its length. The second set of values has scattering in proportion to the density of states, which in doped crystals missed measurements by more, nearly always falling short, and sometimes had the wrong sign.", "Doping only moves the Fermi level in the static crystal's bands, which is crude at 10²¹ per cm³. Phonon drag and polarons are left out, and whether the crystal can be so doped or so heated isn't calculated.", "The remaining notes are on the crystal's structure and ground state.", "The gap in r²SCAN+rVV10 is typically 20 to 30% too narrow, by our tests."], "caution": "Some of these results are doubtful; see the notes after them.", "structure": {"cell": {"a": 14.471, "b": 3.525, "c": 9.417, "beta": 109.75}, "sites": [["Pt", "4i", 0.1224, 0, 0.4894], ["Ge", "4i", 0.4201, 0, 0.1913], ["Se", "4i", 0.4051, 0, 0.6986], ["S", "4i", 0.1271, 0, 0.9644], ["S", "4i", 0.3278, 0, 0.3407]], "relaxed_in": "r²SCAN+rVV10", "starting_structure": "a calculated one from the Open Quantum Materials Database"}, "values": {"net_doping_per_cm3": [1e+18, 1e+19, 1e+20, 1e+21], "seebeck_coefficient_microvolt_per_K": {"300 K": [-375, -188, -57, null], "600 K": [-470, -276, -115, -75], "900 K": [-538, -343, -174, -99]}, "seebeck_coefficient_with_scattering_by_density_of_states_microvolt_per_K": {"300 K": [-327, -144, -24, null], "600 K": [-412, -219, -55, 1], "900 K": [-463, -267, -89, -7]}, "seebeck_coefficient_by_axis_microvolt_per_K": {"best conducting": {"300 K": [-375, -188, -59, null], "600 K": [-471, -277, -117, -94], "900 K": [-538, -342, -170, -115]}, "second": {"300 K": [-374, -187, -63, null], "600 K": [-474, -282, -130, -55], "900 K": [-560, -365, -202, -86]}, "third": {"300 K": [-378, -189, -48, null], "600 K": [-462, -267, -91, null], "900 K": [-510, -313, -130, -59]}}, "conductivity_over_relaxation_time_1e18_per_ohm_m_s": {"300 K": [0.069, 0.68, 6.0, null], "600 K": [0.064, 0.63, 5.6, 38], "900 K": [0.058, 0.57, 5.2, 37]}, "conductivity_over_relaxation_time_by_axis_1e18_per_ohm_m_s": {"best conducting": {"300 K": [0.084, 0.82, 7.3, null], "600 K": [0.078, 0.77, 6.9, 64], "900 K": [0.071, 0.7, 6.4, 62]}, "second": {"300 K": [0.068, 0.66, 6.1, null], "600 K": [0.063, 0.62, 5.9, 40], "900 K": [0.06, 0.6, 5.9, 40]}, "third": {"300 K": [0.055, 0.54, 4.5, null], "600 K": [0.051, 0.5, 4.0, null], "900 K": [0.042, 0.41, 3.3, 11]}}, "undoped_seebeck_coefficient_microvolt_per_K": {"900 K": -453}, "undoped_seebeck_coefficient_with_scattering_by_density_of_states_microvolt_per_K": {"900 K": -806}, "undoped_seebeck_coefficient_by_axis_microvolt_per_K": {"best conducting": {"900 K": -556}, "second": {"900 K": -346}, "third": {"900 K": -458}}, "undoped_conductivity_over_relaxation_time_1e18_per_ohm_m_s": {"900 K": 9.4e-05}, "undoped_conductivity_over_relaxation_time_by_axis_1e18_per_ohm_m_s": {"best conducting": {"900 K": 0.00011}, "second": {"900 K": 0.00011}, "third": {"900 K": 6.8e-05}}, "undoped_carriers_of_each_sign_per_cm3": {"900 K": 1200000000000000.0}, "fermi_level_above_the_conduction_band_bottom_eV": {"300 K": [-0.05, 0.03, 0.18, null], "600 K": [-0.15, -0.02, 0.16, 0.5], "900 K": [-0.28, -0.1, 0.12, 0.48]}, "conductivity_mass_in_electron_masses": {"300 K": [0.41, 0.42, 0.47, null], "600 K": [0.44, 0.45, 0.5, 0.73], "900 K": [0.49, 0.49, 0.54, 0.75]}, "seebeck_mass_in_electron_masses": {"300 K": [0.4, 0.4, 0.42, null], "600 K": [0.42, 0.42, 0.46, 1.3], "900 K": [0.47, 0.48, 0.55, 1.2]}, "highest_power_factor_over_relaxation_time_1e10_W_per_m_K2_s": {"300 K": 7.5, "600 K": 21, "900 K": 37}, "doping_at_that_power_factor_per_cm3": {"300 K": 9e+20, "600 K": 1e+21, "900 K": 1e+21}, "seebeck_coefficient_at_that_power_factor_microvolt_per_K": {"300 K": -46, "600 K": -75, "900 K": -99}, "with_a_coefficient_of_at_least_100_microvolt_per_K": {"highest_power_factor_over_relaxation_time_1e10_W_per_m_K2_s": {"300 K": 2.6, "600 K": 7.6, "900 K": 36}, "doping_at_that_power_factor_per_cm3": {"300 K": 2e+19, "600 K": 1e+20, "900 K": 1e+21}, "seebeck_coefficient_at_that_power_factor_microvolt_per_K": {"300 K": -134, "600 K": -100, "900 K": -100}}, "gap_of_these_bands_eV": 1.72}, "ground_state": {"method": "r²SCAN+rVV10", "program": "dft", "energy_above_hull_meV_per_atom": 78, "magnetic_order": "none"}, "notes_on_the_results": {"notes": ["The bands are r²SCAN's, corrected by a fit to HSE06's own levels at 39 k-points. Near the edges the fit misses a point that is left out of it by about 3 meV, on average.", "The bands have a gap of 1.72 eV, against a gap of 1.11 eV in r²SCAN with spin–orbit coupling.", "Within 0.3 eV of their bottom, the conduction bands have minima at the zone-boundary point k = (0, 0, 0.5) (one valley). Here k is in the reciprocal axes of the conventional cell. Valleys with a barrier of under 15 meV between them count as one. Where two bands cross, the interpolation can make the crossing look like a valley.", "The sums count the calculated bands' states within 1.2 eV of the band edges, with BoltzTraP2's limit on the Fermi function's argument (fd._FD_XMAX) set to 60. For the second set, our script finds the mean squared velocity at each energy in bins of 0.005 meV, on up to eight randomly shifted k-meshes.", "BoltzTraP2 interpolated the bands from 2,200 k-points that symmetry leaves distinct, and misses further points near the edges by about 1 meV. The crystal's lattice planes lie up to 8.9 Å apart, so each k-point near a band edge was put on a line of 16 across the zone, at right angles to those planes. As a check, the sums were repeated with lines of half as many, and with a Fourier series that is smoother from one line to the next, each time with other random shifts. That changes the given tables of Seebeck coefficients and conductivities by 5% or less, with a coefficient's size taken as at least 86 μV/K and at most 500. Any that it changes by over 5%, or doesn't give, is null, as is an axis's coefficient wherever its conductivity is. So is any mass or power factor that rests on one, or itself changes by over 10%, or whose best doping isn't settled.", "The undoped values hang on the gap, and the coefficient above all on the assumption that electrons and holes have the same relaxation time. At 900 K they hold only for a perfect crystal, since a real one's defects can outnumber so few carriers. At 300 and 600 K so few carriers cross the gap that they aren't given.", "A Seebeck coefficient is also null where the Fermi level would lie over 0.5 eV beyond the gap, which wasn't calculated.", "The highest power factor is sought among the dopings of 10¹⁷ to 10²¹ per cm³ that give the coefficient the carriers' own sign, and leave the Fermi level within 0.5 eV of the gap. At 300, 600 and 900 K it is still rising at one of those limits. At 300, 600 and 900 K its coefficient is under 100 μV/K in size, so the carriers' own conduction of heat would leave a poor thermoelectric."]}, "run_times": {"this_property": ["r²SCAN single point, 2 runs (10 atoms): 10 s (60 k-points) and 18 s (180 k-points) on 4 vCPUs (AMD EPYC).", "r²SCAN single point with band energies (10 atoms, 60 k-points, bands at 87 k-points): 8 s on 16 vCPUs (AMD EPYC).", "r²SCAN single point with band energies (10 atoms, 60 k-points, bands at 5 k-points): 10 s on 4 vCPUs (AMD EPYC).", "r²SCAN+SOC single point with band energies, 6 runs (10 atoms, 60 k-points): from 6 s (bands at 22 k-points) to 51 s (bands at 110 k-points) on 16 vCPUs, summing to 2.7 min.", "Gaussian-process model of a hybrid's correction to the bands, 3 runs: 1 s each on 4 vCPUs (Intel Xeon), summing to 3 s.", "HSE06+SOC single point with band energies, 2 runs (10 atoms, 20 k-points, light settings): 79 s (bands at 18 k-points) and 2.1 min (bands at 12 k-points) on 16 vCPUs.", "r²SCAN+SOC single point with band energies, 17 runs (10 atoms, 60 k-points): from 39 s to 2.7 min (both of those: bands at 117 k-points) on 16 vCPUs (Intel Xeon), summing to 27 min.", "BoltzTraP2, band interpolation and Boltzmann transport, 3 runs (10 atoms, 9 bands): from 15 s (1,112 irreducible k-points) to 30 s (2,200 irreducible k-points) on 4 vCPUs (Intel Xeon), summing to 71 s.", "BoltzTraP2, band interpolation and search for valleys (10 atoms, 9 bands, 216 irreducible k-points): 3 s on 4 vCPUs (Intel Xeon).", "Together these used 8.9 vCPU-hours."]}}